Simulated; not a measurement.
{"material": "amorphous ZrO₂ on monolayer MoSe₂", "family": "amorphous insulators on monolayer channels", "design": {"channel": "MoSe2", "host": "Zr", "guest": null, "share": 0.3, "nitrogen": 0}, "what": "one periodic stack of partly crystallised ZrO₂ and monolayer MoSe₂, with two interfaces", "formula": "Mo12Zr39H8O82Se24", "method": "A stack is periodic, with one perfect trigonal prismatic sheet of 12 formula units between the two faces of a film of the insulator. The film was melted and quenched alone by the learned potential PET-MAD, with every mass set to 25 u, and four hydrogens on each face, which extra anions balance (two H₂O in an oxide). Restraints kept it within 21 Å, the anions apart, and each hydrogen on an anion near its face. That potential, with D3's dispersion, laid the sheet on the film and set the stack's height. Then r²SCAN+rVV10 relaxed its atoms for up to about eight steps at Γ, and r²SCAN at one other k-point lined up the sheet and the film's middle by the potentials at their atoms. The insulator's edges are medians over 6 cells of the glass alone, which PET-MAD quenched and r²SCAN relaxed. They are from PBE0 with 1/ε∞ of exact exchange, in one snapshot of PET-MAD's zero-point and 300 K vibrations. The sheet is cut from the 2H crystal, as r²SCAN+rVV10 relaxes that. Its edges are the free sheet's in HSE06, each moved as spin–orbit coupling moves r²SCAN's. The code is our DFT code, but for the crystal, the spin–orbit shifts and the glass's ε∞, which are VASP's.", "check_against_measurements": {"summary": "This method failed its check, against 20 barriers for holes by photoemission on MoS₂ and WS₂ of one or more layers. A change of insulator was 1.31 eV off (root mean square), where 0.5 was allowed and predicting no change gives 1.28. The values were 1.0 eV off, and the worst, one each of TiO₂ and ZnO, 2.5 eV. Three changes of channel on silica were 0.95 eV off, against 0.57. Six conduction edges by internal photoemission were from 0.4 eV too low to 1.4 eV too high. These figures are from before hydrogen was tethered to the anions in the melt. The channel's gap, which the barrier for electrons subtracts, is unchecked, as are the density, the permittivity and the bonds.", "properties": {}}, "caveats": ["The barriers rest on the dipoles of the film's faces, which the potential and the assumed amount of hydrogen set, and the standard errors leave that out. The potential feels no long-range field, and nothing keeps a film unpolarised. So a stack's barriers are for the film's middle, between faces whose own can differ by 2 eV. An insulator that is grown on a sheet may meet it quite differently, and its screening of the sheet's gap isn't included.", "A stack has a gap if r²SCAN gives it over 0.3 eV at its one k-point. The others are averaged in, and the mean is unsound if they are the majority.", "By our own rule, a cell is partly crystallised if its cations' strongest Bragg peak is over half a perfect crystal's. Glassy ones have 0.15 to 0.4 of it, and some lie between.", "The hybrid's gaps of these glasses can miss those of real films by about 2 eV either way. Silica's is 9.9 eV against a measured 8.9 (Afanas'ev and Stesmans, 2000).", "The quick quench leaves defects in some films, such as molecules of water, or silicon with under four anions."], "this_stack": {"electron_barrier_ev": 1.514, "hole_barrier_ev": 2.135, "r2scan_gap_at_one_k_point_ev": 2.0}, "mean_of_all_stacks": {"electron_barrier_ev": 1.47, "hole_barrier_ev": 2.178, "percent_with_a_gap": 100.0}, "partly_crystallised": true, "strongest_bragg_peak_of_the_cations": 0.576, "closest_pair_across_without_hydrogen": {"atoms": "Se–O", "angstrom": 3.05}, "hydrogens_on_no_anion": 0, "oxygens_with_two_or_more_hydrogens": 0, "quench_ps": 14.1, "structure_from_learned_potential": {"lattice_angstrom": [[11.46, 0.0, 0.0], [-5.73, 9.924, 0.0], [0.0, 0.0, 24.826]], "sites_fractional": [["Mo", 0.1747, 0.678, 0.0634], ["Se", 0.8423, 0.3457, 0.9974], ["Se", 0.8417, 0.3448, 0.1304], ["Mo", 0.3434, 0.0109, 0.0619], ["Se", 0.0075, 0.6786, 0.9973], ["Se", 0.0089, 0.6779, 0.1309], ["Mo", 0.175, 0.1791, 0.0629], ["Se", 0.8405, 0.8445, 0.9999], ["Se", 0.8421, 0.8452, 0.1315], ["Mo", 0.3417, 0.5123, 0.0633], ["Se", 0.0067, 0.1771, 0.9971], ["Se", 0.0103, 0.1795, 0.1308], ["Mo", 0.5087, 0.8445, 0.0641], ["Se", 0.1744, 0.5112, 0.9969], ["Se", 0.1754, 0.5122, 0.13], ["Mo", 0.5083, 0.3463, 0.0627], ["Se", 0.1735, 0.01, 0.9963], ["Se", 0.1808, 0.0143, 0.1282], ["Mo", 0.6739, 0.6772, 0.0651], ["Se", 0.3409, 0.3454, 0.996], ["Se", 0.3414, 0.3457, 0.1293], ["Mo", 0.8418, 0.0125, 0.0651], ["Se", 0.5098, 0.6786, 0.9974], ["Se", 0.5065, 0.6774, 0.131], ["Mo", 0.6758, 0.1782, 0.0636], ["Se", 0.3424, 0.8429, 0.9963], ["Se", 0.3414, 0.8451, 0.1297], ["Mo", 0.8416, 0.5121, 0.0642], ["Se", 0.5102, 0.1793, 0.996], ["Se", 0.5079, 0.1796, 0.1285], ["Mo", 0.0087, 0.8441, 0.0645], ["Se", 0.6763, 0.5137, 0.9972], ["Se", 0.6731, 0.5094, 0.1309], ["Mo", 0.0086, 0.3447, 0.0638], ["Se", 0.676, 0.0111, 0.9976], ["Se", 0.6738, 0.012, 0.1313], ["O", 0.6865, 0.0104, 0.4319], ["O", 0.2851, 0.6188, 0.5996], ["O", 0.913, 0.0982, 0.6816], ["Zr", 0.5088, 0.2933, 0.4599], ["O", 0.5745, 0.4665, 0.5068], ["O", 0.5864, 0.4162, 0.3922], ["O", 0.959, 0.1341, 0.3209], ["O", 0.8522, 0.5477, 0.6988], ["Zr", 0.8202, 0.1317, 0.3696], ["O", 0.4522, 0.1576, 0.328], ["O", 0.0449, 0.696, 0.5681], ["O", 0.1697, 0.264, 0.7745], ["Zr", 0.5393, 0.7069, 0.7512], ["O", 0.3591, 0.7365, 0.4163], ["O", 0.6582, 0.329, 0.7372], ["Zr", 0.342, 0.3783, 0.7316], ["Zr", 0.2315, 0.1669, 0.6062], ["O", 0.2944, 0.1868, 0.5194], ["O", 0.5342, 0.648, 0.4094], ["O", 0.9718, 0.7529, 0.4864], ["O", 0.7811, 0.1844, 0.6349], ["Zr", 0.3296, 0.1055, 0.2569], ["Zr", 0.2978, 0.0439, 0.3836], ["Zr", 0.8178, 0.8722, 0.812], ["O", 0.4316, 0.9607, 0.3772], ["O", 0.7113, 0.5708, 0.5963], ["Zr", 0.6702, 0.5146, 0.7333], ["Zr", 0.0448, 0.0272, 0.3198], ["O", 0.6735, 0.9346, 0.3303], ["O", 0.1026, 0.0073, 0.2416], ["Zr", 0.1543, 0.1746, 0.462], ["O", 0.4753, 0.8337, 0.7232], ["O", 0.5678, 0.8216, 0.4994], ["O", 0.2565, 0.1961, 0.6862], ["Zr", 0.2675, 0.767, 0.3486], ["O", 0.9412, 0.1382, 0.4387], ["O", 0.8578, 0.0777, 0.8267], ["Zr", 0.8079, 0.9718, 0.4867], ["Zr", 0.8907, 0.5812, 0.6191], ["O", 0.1926, 0.9714, 0.5782], ["Zr", 0.1969, 0.0831, 0.777], ["O", 0.1746, 0.5567, 0.3539], ["O", 0.2141, 0.9098, 0.3189], ["O", 0.028, 0.0568, 0.5989], ["O", 0.878, 0.5844, 0.3866], ["Zr", 0.5348, 0.0155, 0.3042], ["O", 0.418, 0.1688, 0.6186], ["O", 0.9036, 0.7804, 0.6281], ["Zr", 0.5925, 0.6508, 0.4892], ["O", 0.3311, 0.5465, 0.717], ["O", 0.1286, 0.5371, 0.4793], ["O", 0.1468, 0.3468, 0.6309], ["O", 0.0025, 0.0019, 0.4982], ["O", 0.831, 0.1124, 0.5423], ["O", 0.5133, 0.3935, 0.679], ["Zr", 0.7182, 0.2164, 0.56], ["O", 0.8687, 0.3581, 0.5202], ["Zr", 0.1573, 0.5201, 0.6741], ["O", 0.6521, 0.2579, 0.4346], ["Zr", 0.9665, 0.1758, 0.7545], ["Zr", 0.6779, 0.0098, 0.6936], ["O", 0.4622, 0.0458, 0.2375], ["Zr", 0.5545, 0.3854, 0.5889], ["O", 0.676, 0.4118, 0.298], ["O", 0.8816, 0.833, 0.3368], ["O", 0.6133, 0.6051, 0.305], ["O", 0.8126, 0.6928, 0.7789], ["O", 0.7179, 0.3606, 0.6182], ["Zr", 0.3837, 0.0388, 0.5495], ["O", 0.1771, 0.694, 0.6959], ["O", 0.0128, 0.3757, 0.7264], ["Zr", 0.4668, 0.8022, 0.5734], ["O", 0.5579, 0.0214, 0.5379], ["O", 0.0963, 0.0046, 0.4002], ["O", 0.9948, 0.0028, 0.7682], ["Zr", 0.9654, 0.189, 0.6082], ["Zr", 0.9937, 0.3383, 0.4682], ["O", 0.1886, 0.0119, 0.8483], ["Zr", 0.2808, 0.4645, 0.5595], ["O", 0.6198, 0.7618, 0.8238], ["O", 0.9192, 0.8687, 0.8769], ["Zr", 0.4609, 0.3694, 0.3245], ["O", 0.7218, 0.8906, 0.7377], ["O", 0.378, 0.5346, 0.4884], ["O", 0.3256, 0.8291, 0.5153], ["O", 0.395, 0.0542, 0.4636], ["O", 0.1555, 0.8018, 0.4169], ["Zr", 0.995, 0.8666, 0.5568], ["O", 0.7116, 0.1938, 0.3269], ["O", 0.1686, 0.3459, 0.4285], ["Zr", 0.3175, 0.5332, 0.4069], ["Zr", 0.9538, 0.7737, 0.4073], ["O", 0.7792, 0.1733, 0.7443], ["O", 0.5124, 0.5135, 0.7741], ["Zr", 0.7068, 0.7453, 0.6191], ["O", 0.403, 0.8115, 0.2946], ["O", 0.4242, 0.2979, 0.2462], ["O", 0.1087, 0.2912, 0.5294], ["O", 0.902, 0.3329, 0.3971], ["O", 0.2848, 0.9982, 0.7279], ["O", 0.3933, 0.2429, 0.773], ["O", 0.9754, 0.4598, 0.6347], ["O", 0.6372, 0.6578, 0.6914], ["O", 0.3559, 0.4545, 0.3435], ["O", 0.3345, 0.2289, 0.4162], ["O", 0.3809, 0.8996, 0.6142], ["O", 0.5567, 0.2428, 0.5367], ["Zr", 0.6794, 0.7696, 0.3557], ["O", 0.6343, 0.8833, 0.6239], ["Zr", 0.8231, 0.3396, 0.6953], ["O", 0.776, 0.7971, 0.4327], ["Zr", 0.4618, 0.1946, 0.7048], ["O", 0.3693, 0.3726, 0.5931], ["Zr", 0.7472, 0.3812, 0.3727], ["Zr", 0.4859, 0.9248, 0.4529], ["O", 0.5356, 0.0706, 0.6928], ["O", 0.2427, 0.1612, 0.3207], ["O", 0.7787, 0.8102, 0.5394], ["O", 0.5239, 0.6471, 0.5737], ["Zr", 0.3382, 0.8746, 0.6922], ["Zr", 0.1317, 0.706, 0.4934], ["H", 0.1255, 0.4788, 0.3316], ["H", 0.0513, 0.9264, 0.2207], ["H", 0.6839, 0.5947, 0.2882], ["H", 0.6631, 0.3532, 0.2681], ["H", 0.7815, 0.0902, 0.8316], ["H", 0.8887, 0.8256, 0.9113], ["H", 0.1029, 0.9578, 0.867], ["H", 0.8988, 0.7157, 0.7635]]}, "structure_after_r2scan": {"lattice_angstrom": [[11.46, 0.0, 0.0], [-5.73, 9.924, 0.0], [0.0, 0.0, 24.826]], "sites_fractional": [["Mo", 0.2859, 0.7636, 0.0577], ["Se", 0.9527, 0.4302, 0.9913], ["Se", 0.9525, 0.4307, 0.1249], ["Mo", 0.4538, 0.0963, 0.0588], ["Se", 0.1192, 0.7647, 0.991], ["Se", 0.1196, 0.7627, 0.1254], ["Mo", 0.2861, 0.2642, 0.059], ["Se", 0.9549, 0.9328, 0.9921], ["Se", 0.9494, 0.9285, 0.1238], ["Mo", 0.4525, 0.5969, 0.0573], ["Se", 0.1202, 0.2639, 0.9914], ["Se", 0.1191, 0.2644, 0.1259], ["Mo", 0.6195, 0.9296, 0.0574], ["Se", 0.2851, 0.5965, 0.9907], ["Se", 0.2867, 0.5974, 0.1248], ["Mo", 0.6183, 0.4294, 0.0579], ["Se", 0.2866, 0.0971, 0.9923], ["Se", 0.2873, 0.0968, 0.1259], ["Mo", 0.7847, 0.7627, 0.0572], ["Se", 0.4513, 0.4288, 0.991], ["Se", 0.4534, 0.4322, 0.1252], ["Mo", 0.9532, 0.0987, 0.0584], ["Se", 0.6189, 0.7633, 0.9899], ["Se", 0.6188, 0.7629, 0.1244], ["Mo", 0.7854, 0.2636, 0.0581], ["Se", 0.4527, 0.9306, 0.9908], ["Se", 0.4536, 0.9283, 0.1248], ["Mo", 0.9528, 0.5975, 0.0579], ["Se", 0.6184, 0.2623, 0.9912], ["Se", 0.6197, 0.2641, 0.1256], ["Mo", 0.1198, 0.9298, 0.0589], ["Se", 0.7855, 0.5957, 0.9908], ["Se", 0.7851, 0.5967, 0.1246], ["Mo", 0.1194, 0.4301, 0.0582], ["Se", 0.7868, 0.0977, 0.9909], ["Se", 0.7848, 0.0965, 0.1251], ["O", 0.6577, 0.9889, 0.4334], ["O", 0.2536, 0.5948, 0.6016], ["O", 0.8805, 0.0732, 0.6839], ["Zr", 0.4771, 0.2692, 0.4624], ["O", 0.5416, 0.4425, 0.5093], ["O", 0.5565, 0.3926, 0.3949], ["O", 0.9304, 0.1042, 0.3228], ["O", 0.8193, 0.5217, 0.7015], ["Zr", 0.7932, 0.1082, 0.371], ["O", 0.4253, 0.1387, 0.3287], ["O", 0.0104, 0.6694, 0.5695], ["O", 0.1354, 0.2364, 0.776], ["Zr", 0.5029, 0.679, 0.7525], ["O", 0.3322, 0.7167, 0.4168], ["O", 0.6236, 0.3024, 0.739], ["Zr", 0.3077, 0.3507, 0.7336], ["Zr", 0.1996, 0.1427, 0.6077], ["O", 0.2626, 0.1615, 0.5212], ["O", 0.5056, 0.6254, 0.4111], ["O", 0.9447, 0.7351, 0.4882], ["O", 0.7484, 0.1591, 0.6372], ["Zr", 0.3061, 0.0942, 0.2556], ["Zr", 0.2693, 0.0239, 0.3843], ["Zr", 0.7795, 0.8459, 0.8145], ["O", 0.4025, 0.9415, 0.3785], ["O", 0.6786, 0.5462, 0.5989], ["Zr", 0.6368, 0.4884, 0.7351], ["Zr", 0.019, 0.0004, 0.3182], ["O", 0.6451, 0.9134, 0.3323], ["O", 0.0886, 0.997, 0.2393], ["Zr", 0.1234, 0.1506, 0.4627], ["O", 0.4413, 0.8069, 0.7234], ["O", 0.5378, 0.7992, 0.5007], ["O", 0.2229, 0.1685, 0.688], ["Zr", 0.2387, 0.7474, 0.3494], ["O", 0.9122, 0.1157, 0.4405], ["O", 0.8241, 0.0513, 0.8304], ["Zr", 0.7777, 0.9486, 0.4887], ["Zr", 0.859, 0.557, 0.6216], ["O", 0.1608, 0.9469, 0.58], ["Zr", 0.1607, 0.0548, 0.7782], ["O", 0.1495, 0.5369, 0.3529], ["O", 0.1818, 0.8887, 0.3207], ["O", 0.996, 0.0329, 0.6011], ["O", 0.8466, 0.5608, 0.391], ["Zr", 0.5066, 0.0002, 0.3053], ["O", 0.3857, 0.1434, 0.6206], ["O", 0.8713, 0.7556, 0.6304], ["Zr", 0.5627, 0.628, 0.491], ["O", 0.2963, 0.5196, 0.7195], ["O", 0.0997, 0.5149, 0.4799], ["O", 0.1165, 0.3224, 0.6331], ["O", 0.972, 0.9797, 0.5004], ["O", 0.8004, 0.088, 0.5448], ["O", 0.4796, 0.3673, 0.6809], ["Zr", 0.6874, 0.1927, 0.5619], ["O", 0.8389, 0.3337, 0.5228], ["Zr", 0.1249, 0.4946, 0.6757], ["O", 0.6198, 0.232, 0.4376], ["Zr", 0.9313, 0.1492, 0.7569], ["Zr", 0.6434, 0.9834, 0.6956], ["O", 0.4398, 0.0359, 0.2379], ["Zr", 0.5226, 0.3606, 0.5914], ["O", 0.6501, 0.391, 0.3011], ["O", 0.8528, 0.8096, 0.3384], ["O", 0.5853, 0.5814, 0.3081], ["O", 0.7743, 0.6644, 0.7818], ["O", 0.6867, 0.3364, 0.6204], ["Zr", 0.3517, 0.015, 0.5509], ["O", 0.1425, 0.668, 0.6969], ["O", 0.9796, 0.35, 0.7283], ["Zr", 0.4366, 0.78, 0.5746], ["O", 0.5271, 0.9981, 0.5396], ["O", 0.0667, 0.9819, 0.4009], ["O", 0.9585, 0.9771, 0.7707], ["Zr", 0.9338, 0.1651, 0.6105], ["Zr", 0.965, 0.3155, 0.4704], ["O", 0.1477, 0.9804, 0.8496], ["Zr", 0.251, 0.4419, 0.561], ["O", 0.582, 0.7354, 0.8254], ["O", 0.8728, 0.8219, 0.8784], ["Zr", 0.4351, 0.3526, 0.3264], ["O", 0.6881, 0.8628, 0.7393], ["O", 0.3481, 0.514, 0.4902], ["O", 0.2953, 0.8062, 0.5163], ["O", 0.3634, 0.0311, 0.4651], ["O", 0.1249, 0.7767, 0.4183], ["Zr", 0.9633, 0.8431, 0.559], ["O", 0.6852, 0.1731, 0.3292], ["O", 0.1397, 0.3238, 0.4307], ["Zr", 0.2882, 0.5127, 0.4089], ["Zr", 0.9257, 0.7524, 0.4091], ["O", 0.7451, 0.1465, 0.7464], ["O", 0.4781, 0.4864, 0.7755], ["Zr", 0.6745, 0.7205, 0.6213], ["O", 0.3739, 0.7968, 0.2951], ["O", 0.4002, 0.2871, 0.248], ["O", 0.0782, 0.2684, 0.5317], ["O", 0.8711, 0.3082, 0.4001], ["O", 0.2515, 0.9717, 0.7302], ["O", 0.3573, 0.2151, 0.775], ["O", 0.9425, 0.434, 0.6368], ["O", 0.603, 0.6317, 0.6931], ["O", 0.3262, 0.4336, 0.3457], ["O", 0.304, 0.2064, 0.4179], ["O", 0.3488, 0.8751, 0.6154], ["O", 0.5257, 0.2192, 0.539], ["Zr", 0.6511, 0.7489, 0.3576], ["O", 0.6029, 0.8595, 0.6257], ["Zr", 0.7902, 0.3143, 0.6972], ["O", 0.7474, 0.7765, 0.4346], ["Zr", 0.4277, 0.168, 0.7067], ["O", 0.3378, 0.3479, 0.5945], ["Zr", 0.7177, 0.3576, 0.376], ["Zr", 0.4573, 0.9047, 0.454], ["O", 0.5014, 0.044, 0.6948], ["O", 0.2152, 0.139, 0.3219], ["O", 0.7476, 0.7862, 0.5415], ["O", 0.4919, 0.624, 0.5755], ["Zr", 0.304, 0.8484, 0.6931], ["Zr", 0.1011, 0.6832, 0.4952], ["H", 0.1232, 0.469, 0.3254], ["H", 0.036, 0.9501, 0.2078], ["H", 0.6569, 0.5709, 0.2921], ["H", 0.6382, 0.3329, 0.271], ["H", 0.7513, 0.0677, 0.8386], ["H", 0.8471, 0.7403, 0.898], ["H", 0.0624, 0.9261, 0.8685], ["H", 0.863, 0.6849, 0.7699]]}, "definitions": "The barrier for holes is the channel's valence edge less the insulator's, and that for electrons is the insulator's conduction edge less the channel's. By our own rule, the glass's valence edge passes over one filled level for every 20 anions, which in oxides usually puts it 0.2 to 0.7 eV under the highest, and with nitrogen can put it further. Its conduction edge passes over up to as many empty levels that are spread over fewer than ten atoms.", "run_times": ["r²SCAN and HSE06 on the channel in our DFT code, 2 runs (3 to 12 atoms): 10 to 58 s each on 16 vCPUs (AMD EPYC).", "melt, quench and vibrations of the glass with PET-MAD, 6 runs (99 atoms): 888 to 1,535 s each on 4 vCPUs (AMD EPYC, Intel Xeon).", "r²SCAN relaxation of the glass in our DFT code, 6 runs (99 atoms): 70 to 394 s each on 16 vCPUs (AMD EPYC, Intel Xeon).", "levels of the glass in our DFT code, once with HSE06 and twice with dielectric-dependent PBE0, 6 runs (99 atoms): 195 to 486 s each on 16 vCPUs (AMD EPYC, Intel Xeon).", "melt and quench of the film with PET-MAD, 16 runs (129 atoms): 1,413 to 2,103 s each on 4 vCPUs (AMD EPYC).", "relaxation of the sheet on the film with PET-MAD and D3, 16 runs (165 atoms): 474 to 759 s each on 4 vCPUs (AMD EPYC).", "r²SCAN+rVV10 relaxation of the stack in our DFT code, 16 runs (165 atoms): 70 to 221 s each on 16 vCPUs (AMD EPYC)."]}